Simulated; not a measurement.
{"property": "migration barrier of a dopant or an impurity", "host": "HfSiO4", "host_structure": "zircon-type", "guest": "S", "defect": "interstitial S", "charge": 2, "unpaired_electrons": 0, "choice_of_charge": "A rough first look in r²SCAN tried the charges +2, 0 and −2. This one was taken as the lowest of those over part of the gap. It needn't be the stable one at a given Fermi level.", "definition": "The highest point of the lowest path that was found on which the guest can travel without end in at least one direction, counted from the defect's lowest form (a form is a relaxed local minimum), at a fixed charge and spin. As for diffusion in equilibrium, the path needn't pass through that form, though a guest that starts there has to get out of it first. The guest may take a host atom's site while that atom stays beside it (within 3.3 Å for the lowest form, unless the path has a lower one, and about 4.7 Å on the way, or 0.3 Å more in the larger cell). It leaves out the energy to form the defect, and any trapping at others.", "method": "Plane-wave PAW DFT in our DFT code, on the host's r²SCAN lattice, with the supercell fixed and all atoms free. Forms were relaxed from many starts and joined by climbing-image elastic bands, in r²SCAN at 420 eV, in 96 sites with one mean-value k-point. The search then went on from its low forms and hops in 324 sites with the Γ point. In all it took 118 relaxations and 122 bands in r²SCAN. r²SCAN's barrier is from single points on the deciding structures, at 520 eV with one mean-value k-point. HSE06's adds to each of those the change from r²SCAN to HSE06 in the 96-site cell, where both relaxed the forms and the bands. HSE06 had no search of its own. The barrier has no spin polarisation. Single points at 420 eV, with the searches' k-points, then tested the lowest form and the highest saddle against r²SCAN's triplet and, if that lay under 2.5 eV above, against a start with opposite spins. Warnings about magnetism can come from those. A charged cell has a uniform background, and no correction, which would nearly cancel in a barrier. There is no zero-point, thermal, spin–orbit or added dispersion term.", "known_errors": "Against measured barriers of interstitials, r²SCAN missed 13 in covalent semiconductors, mostly silicon, by 0.11 eV on average (at worst 0.75 too low); 5 of H, Li and He in TiO₂, SnO₂ and In₂O₃ by 0.42 eV on average (at worst 1.15 too low); and 10 loosely measured ones, most in nitrides, by 0.43 eV on average (at worst 1.15 too low). HSE06 did about as well. None was of a halogen or in HfO₂, ZrO₂ or Al₂O₃, and a measured barrier can include trapping or be along a harder direction. The search can miss a lower form or path. A second one, with other random starts and twice the effort, moved 3 of 97 barriers by over 0.1 eV. VASP, on the same structures, came within 0.02 eV of 18 r²SCAN barriers of closed-shell defects in hosts with a gap, on average, and 0.11 at worst.", "migration_barrier_eV": {"r2SCAN": 1.59, "HSE06": 1.73}, "r2SCAN_barrier_is_for_travel": "along [0 0 1]", "directions": {"about": "These are r²SCAN's as relaxed, and those by extent count from form A. Directions and planes are in the conventional cell, and stand for their equivalents, which together may span more dimensions than one path does. All but the lowest had a lighter search, and so are upper bounds.", "r2SCAN_barriers_by_extent_of_travel_eV": {"along [0 0 1]": 1.59, "in all three dimensions": 2.04}}, "path": {"about": "Structures and energies here are r²SCAN's as relaxed, before the final single points, and energies count from form A. A letter stands for all of a form's copies by symmetry, and a hop may be taken either way. Up to five of the lowest forms are listed, with those on the path. Other atoms than those named may lie well off their sites.", "forms": {"A": {"r2SCAN_energy_eV": 0.0, "is": "S 0.8 Å from a site of Si, with a displaced Si atom 2.3 Å from it. Nearest to the guest are 2 O at 1.55 to 1.62 Å."}, "B": {"r2SCAN_energy_eV": 0.72, "is": "S between the sites, with a displaced Si atom 2.8 Å from it. Nearest to the guest are 2 O at 1.61 to 1.62 Å."}, "C": {"r2SCAN_energy_eV": 0.83, "is": "S between the sites. Nearest to the guest are 2 O at 1.60 to 1.72 Å."}, "D": {"r2SCAN_energy_eV": 0.97, "is": "S between the sites. Nearest to the guest are 2 O at 1.67 to 1.73 Å."}, "E": {"r2SCAN_energy_eV": 1.1, "is": "S between the sites. Nearest to the guest are 2 O at 1.58 to 1.72 Å."}}, "hops": [{"hop": 1, "between": ["C", "D"], "largest_moves": "S by 1.4 Å", "r2SCAN_energies_along_it_eV": [0.83, 1.06, 1.59, 1.15, 0.97], "is_the_highest": true}, {"hop": 2, "between": ["C", "D"], "largest_moves": "S by 0.6 Å", "r2SCAN_energies_along_it_eV": [0.83, 0.92, 1.08, 1.0, 0.97]}], "a_sequence_of_hops_that_repeats": [1, 2], "at_the_highest_saddle": "Nearest to the guest are 2 O at 1.67 to 1.69 Å.", "r2SCAN_top_of_the_lowest_path_found_that_passes_through_A_as_relaxed_eV": 1.77}, "r2SCAN_as_relaxed_by_sites_in_the_supercell_eV": {"96": 1.61, "324": 1.59, "96, for the larger cell's form and saddle": 1.61}, "structures": {"about": "The cells are the host's r²SCAN ones. The atoms are those within 4.5 Å of the guest, in Å from it, as r²SCAN relaxed them. The saddle needn't lie beside the lowest form.", "space_group": "I4_1/amd (141)", "conventional_cell_ang": [[6.582, 0.0, 0.0], [0.0, 6.582, 0.0], [0.0, 0.0, 5.971]], "supercell_ang": [[-9.872, 9.872, 8.957], [9.872, -9.872, 8.957], [9.872, 9.872, -8.957]], "lowest_form": ["S 0.00 0.00 0.00", "O 0.43 0.50 1.41", "O -0.73 1.16 -0.86", "Si -2.00 -1.05 0.14", "O -1.38 -1.32 -1.36", "O -2.22 -0.03 1.38", "O 1.25 0.05 -2.46", "Si 2.45 0.09 -1.34", "O 2.57 -1.12 -0.25", "O 2.48 1.32 -0.26", "Hf -0.85 0.07 -2.95", "Hf 2.58 0.14 1.70", "O 0.36 -3.12 0.47", "Hf -0.86 0.17 3.22", "O -0.65 -1.88 2.73", "O -2.03 -2.69 0.66", "O 0.38 3.36 0.59", "Si -0.72 -3.09 1.67", "O -0.92 2.21 2.77", "Hf -0.76 -3.30 -1.57", "Hf -0.82 3.39 -1.31", "O 2.43 -1.94 2.07", "O 1.25 0.14 3.58", "O -2.92 0.35 -2.48", "O -3.70 -1.07 -0.35", "O 1.29 -3.17 -1.80", "Si -0.84 3.40 1.66", "O 2.53 2.20 2.07", "O -0.82 2.16 -3.21", "O -2.04 3.37 0.56", "O 1.25 3.38 -1.74", "O -0.69 -2.03 -3.42", "Hf 2.50 -3.18 0.14", "Hf 2.48 3.40 0.16", "Si -4.09 0.23 -1.38", "O -4.18 1.32 -0.21", "O 3.67 0.11 -2.42"], "highest_saddle": ["S 0.00 0.00 0.00", "O -1.42 -0.60 0.64", "O -0.24 1.59 -0.53", "O 2.29 -0.59 0.37", "O -0.16 -2.21 -1.17", "Si -1.43 -2.13 -0.20", "O 0.79 1.75 1.86", "Hf -1.38 1.71 1.55", "Hf 2.20 1.61 -0.03", "O 1.94 0.31 -1.90", "Si -1.54 1.53 -1.66", "O -1.40 0.24 -2.59", "O 0.72 -1.71 2.38", "O -2.60 1.58 -0.45", "Si 2.05 -1.80 1.44", "Hf 2.03 -1.84 -1.57", "O -2.61 -1.97 -1.24", "O -1.29 0.30 3.26", "O -1.42 -3.04 1.10", "O 2.00 -3.01 0.35", "Hf -1.31 -1.86 3.00", "Hf -1.34 -1.86 -3.12", "Si 1.99 1.57 2.93", "O 1.98 2.71 -1.93", "Si 1.95 1.50 -3.02", "O 0.75 -1.76 -3.44", "O -1.34 3.64 1.04", "O 3.23 1.55 1.87", "O -1.39 2.74 -2.68", "O 2.02 3.62 0.35", "O -3.40 1.51 1.87", "O 0.73 1.50 -4.08", "O 1.97 0.31 3.96", "O 4.13 1.54 -0.47", "O 3.19 -1.85 2.57"]}, "warnings_in_any_run_including_those_set_aside": {"cutoff_below_recommended": "The cutoff of 420 eV is below the recommended 500 eV.", "changed_orbitals": "An atom's p, d or f electrons moved to other orbitals or atoms between two SCF runs.", "neb_end_point": "The first end point is at least 0.274 eV higher than another geometry on the same side of the energy maximum, so the barrier from this end point is underestimated.", "lost_moment": "An atom or the cell lost its initial magnetic moment."}, "run_times": ["a first look at one charge, with several r²SCAN relaxations side by side, in our DFT code (97 atoms): 462 s on 16 vCPUs (AMD EPYC).", "a stretch of the search, which is many r²SCAN relaxations and elastic bands, in our DFT code, 5 runs (97 to 325 atoms): 1,454 to 6,466 s each on 16 vCPUs (AMD EPYC).", "r²SCAN single point, in our DFT code, 2 runs (97 atoms): 18 to 24 s each on 16 vCPUs (AMD EPYC).", "r²SCAN single point, at the higher cutoff and on the finer mesh, in our DFT code, 5 runs (325 atoms): 138 to 181 s each on 16 vCPUs (AMD EPYC).", "relaxations in r²SCAN and then in HSE06, in our DFT code (97 atoms): 129 s on 16 vCPUs (AMD EPYC).", "elastic bands in r²SCAN and then in HSE06, with their ends' relaxations, in our DFT code, 4 runs (97 atoms): 463 to 909 s each on 16 vCPUs (AMD EPYC).", "HSE06 single point, in our DFT code (97 atoms): 70 s on 16 vCPUs (AMD EPYC).", "r²SCAN single points that test a closed shell against spin-polarised states, in our DFT code (325 atoms): 405 s on 16 vCPUs (AMD EPYC).", "r²SCAN and HSE06 single points that test a closed shell against spin-polarised states, in our DFT code, 2 runs (97 atoms): 233 to 281 s each on 16 vCPUs (AMD EPYC)."]}